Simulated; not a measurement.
{"property": "capture of carriers at a defect's level", "host": "diamond", "formula": "C", "space_group": "Fd-3m", "defect": "Ag on a site of C", "symbol": "Ag_C", "level": "(+1/0)", "series": ["Capture at the levels of Ag_C in diamond", "Capture at the (+1/0) level of Ag_C in diamond, alone and with a neighbouring defect", "Capture at the (+1/0) level of defects on a site of C in diamond", "Capture at the (+1/0) level of Ag on a group-IV site, in several hosts"], "method": "Every value is calculated by DFT, and not measured, in our plane-wave PAW DFT code. Each is under its method's name: the screened hybrid HSE06; DD-r²SCAN, which is r²SCAN with a share of 1/ε∞ = 0.173 of unscreened exact exchange; the middle-range hybrid HISS; or plain r²SCAN, whose gap is too narrow. The cell has 216 sites, on r²SCAN's lattice, with a shifted 2×2×2 k-mesh and smooth cutoffs centred on 390 eV (HSE06 and HISS) and 420 eV (DD-r²SCAN and r²SCAN). Each charge's start came from a search of many sites, shapes and spins in r²SCAN and HSE06. HSE06 relaxed those starts. To find two states that a downhill path joins, one charge's structure is then given the other charge and relaxed. Each method relaxed both states at those spins, and followed each along the line through the minima, with closed shells kept unpolarised. Lower electronic states were searched for at both minima's structures, and not at the other points. The points take a looser SCF tolerance than the default, which moved a test's energy by under 0.2 meV. Where the carrier leaves its orbital on the defect, the difference of the two curves is extended as a straight line. Levels have Kumagai and Oba's correction (Phys. Rev. B 89, 195205), and count from that method's own band edges. Cross-sections follow Alkauskas, Yan and Van de Walle (Phys. Rev. B 90, 075202), on each method's anharmonic curves. All take HSE06's electron–phonon coupling with the bands within 26 meV of the edge, uncorrected for the cell's charge, and a point charge's Sommerfeld factor at HSE06's harmonic mean mass. That analysis is by our own code. There is no spin–orbit coupling, dispersion term, vibrational entropy or narrowing of the gap by vibrations.", "lab_check": {"result": "This kind missed most of the marks that were set before it was compared with measurements. Only its levels passed. The figures are HSE06's, mostly for Si, Ge and GaN, and no gate oxide or silicon nitride was checked.", "levels": "Passed in HSE06 and DD-r²SCAN, and missed in the other two. 55 of 57 were found, and missed by 0.13 eV on average (10% of the gap), and by up to 0.67. DD-r²SCAN's missed by 0.13, HISS's by 0.18 and r²SCAN's by 0.28. Differences within a host missed by 0.14 eV, which is 90% of their mean size, though those over 0.2 eV had the right sign in 93% of pairs. The only three in oxides (Ga₂O₃ and ZnO) were all about 0.4 eV too shallow (34 to 71% of their depth). HSE06's gaps of GaN and AlN are 8% too narrow, and the other hybrids' 5 to 16% too wide. Oxides' gaps may be further off.", "relaxation_energies": "Missed. 20 were too large by 0.17 eV on average (53% of the measured mean), as an offset and not a factor, and the other hybrids' were larger still. In GaN about 0.07 eV of that comes from how the measured ones are defined. Changes within a host were good to 28%, and those over 0.1 eV had the right sign in 96% of pairs. Ten phonon energies were 37% too low, largely as they leave out the ions beyond the cell.", "light": "Missed. All 16 energies were too low, by 0.45 eV on average (17%; DD-r²SCAN's missed by 12% and HISS's by 11%) and by up to 1.3 in ZnO, though changes over 0.2 eV within a host all had the right sign. Ten widths in GaN were within 11% on average, but their order was unreliable.", "cross_sections": "Missed badly. 30 of 44 got a value. The 16 that release under three times their relaxation energy were off by a median factor of 10, and by up to 10⁵. The other 14 were off by a median factor of about 6,000, and by up to 10¹⁰ or more, nearly all too low, as were all 7 at attractive centres.", "barriers": "Missed. The cross-sections' own had a value for only 11, which missed by 0.02 eV on average, or as much as their size. Of the 16 classical barriers on the curves, 8 were under 0.1 eV, and the rest were 0.12 to 2.3 eV. So a high barrier or a small cross-section here doesn't show that the real capture is slow."}, "known_error": "A random sample, of 69 levels of 25 defects, was repeated in HSE06 in a cell about twice as large, at one k-point. In gaps over 2 eV the levels moved by 0.3% of the gap on average, the relaxation energies by 1.5% of their mean and the barriers by 5% of theirs. In narrower gaps those were 1.3%, 7% and 27%, the last mostly in a few cases. Cross-sections typically moved under twofold, but at worst by over 10⁵ (in Ge). By the later, fuller set of those repeats, about one in nine distances between the minima, and one in seven Huang–Rhys factors, moved by 10% or more. Searching 26 crossings in all coordinates changed their barriers by about 20% of their mean, and lowered 5 by over 0.1 eV. In a small cell, VASP's HSE06 repeated 172 sums of the two relaxation energies to 0.3% of their mean in the wider gaps, and to 0.5% in the narrower. In one more it ended in another electronic state, and was 55% higher. A barrier that rests on an extended curve is rough. Searching 47 defects again, with three times the random moves, found a state that was over 0.1 eV lower at 5 of their 154 stable charges (3%), all in oxides.", "definitions": "Q is the mass-weighted distance along the straight line from the higher charge's minimum (x = 0) to the lower's (x = 1). A charge's relaxation energy is its energy at the other's structure above its own minimum. Its phonon energy is from the cell's curvature along Q about that minimum, and its Huang–Rhys factor counts the phonons in its relaxation. A barrier on the curves is the least classical energy at which the two states meet, with the carrier at its band's edge. Tunnelling or a crossing off the line can make a real activation energy far lower, and a repulsive centre's field adds to it. Marcus's is (released − λ)²/4λ, for the mean relaxation energy λ, where the two are within twofold. A capture is inverted if it releases more than the final charge's relaxation energy. Light's energies are vertical ones, between the level and that band's edge. They're given where they lie in the gap and both charges keep the carrier on the defect, and don't show that it glows. A width is at half height, for a Gaussian. It takes one vibration along the line for all those in the cell, and so is narrower than they would give wherever soft and stiff ones both take part. A cross-section is for direct capture by many phonons alone, into one final structure, and is the coefficient over √(3kT/m), with the density-of-states mass. It leaves out capture through excited or hydrogen-like states, other vibrations, Auger capture and light, so a real one can be far larger. The carrier is taken to be in its band, though many oxides trap holes by themselves. A host's atom between the sites, with an empty site beside it, has sometimes just swung aside by about 1 Å, with its bonds whole. A small v is a vacancy.", "notes_with_values_in_HSE06_unless_they_name_another_method": ["Some of these results are doubtful; see the notes after them."], "band_gap_eV": {"HSE06": 5.29, "DD-r²SCAN": 5.59, "HISS": 6.02, "r²SCAN": 4.36}, "level_above_valence_band_eV": {"HSE06": 1.44, "DD-r²SCAN": 1.54, "HISS": 1.66, "r²SCAN": 1.08}, "distance_between_the_minima_u½Å": {"HSE06": 1.03, "DD-r²SCAN": 1.03, "HISS": 1.09, "r²SCAN": 0.96}, "longest_move_of_an_atom_Å": {"HSE06": 0.08, "DD-r²SCAN": 0.08, "HISS": 0.09, "r²SCAN": 0.08}, "states": [{"charge": 1, "net_spin_μB": 2, "structure_in_HSE06": "One Ag lies on a 4-fold site of C, with 12 C at 1.89 to 2.59 Å. Only an atom's twelve nearest neighbours are counted, and others may be as near as the last.", "relaxation_energy_eV": {"HSE06": 0.16, "DD-r²SCAN": 0.16, "HISS": 0.18, "r²SCAN": 0.15}, "phonon_energy_meV": {"HSE06": 36, "DD-r²SCAN": 37, "HISS": 36, "r²SCAN": 37}, "Huang_Rhys_factor": {"HSE06": 4.5, "DD-r²SCAN": 4.5, "HISS": 4.9, "r²SCAN": 4.0}}, {"charge": 0, "net_spin_μB": 3, "structure_in_HSE06": "One Ag lies on a 4-fold site of C, with 12 C at 1.90 to 2.58 Å. Only an atom's twelve nearest neighbours are counted, and others may be as near as the last.", "relaxation_energy_eV": {"HSE06": 0.15, "DD-r²SCAN": 0.15, "HISS": 0.16, "r²SCAN": 0.14}, "phonon_energy_meV": {"HSE06": 34, "DD-r²SCAN": 34, "HISS": 33, "r²SCAN": 35}, "Huang_Rhys_factor": {"HSE06": 4.4, "DD-r²SCAN": 4.4, "HISS": 4.8, "r²SCAN": 3.9}}], "electron_capture": {"reaction": "Ag_C(+1) + e⁻ → Ag_C(0)", "centre": "attractive", "energy_released_eV": {"HSE06": 3.85, "DD-r²SCAN": 4.04, "HISS": 4.36, "r²SCAN": 3.28}, "barrier_on_the_curves_eV": {"HSE06": "over 2.5", "DD-r²SCAN": "over 2.5", "HISS": "over 2.5", "r²SCAN": "over 2.5"}, "Marcus's_barrier_eV": {"HSE06": "over 2.5", "DD-r²SCAN": "over 2.5", "HISS": "over 2.5", "r²SCAN": "over 2.5"}, "emitted_light_eV": {"HSE06": 3.7, "DD-r²SCAN": 3.89, "HISS": 4.2, "r²SCAN": 3.14}, "its_width_at_0_K_eV": {"HSE06": 0.17, "DD-r²SCAN": 0.16, "HISS": 0.17, "r²SCAN": 0.16}, "absorbed_light_that_frees_the_carrier_eV": {"HSE06": 4.01, "DD-r²SCAN": 4.21, "HISS": 4.54, "r²SCAN": 3.43}, "doubts_on_the_cross_section": "In HSE06 the capture releases over three times its relaxation energy, where one vibration gives far too little, and other routes usually take over. An attractive centre often captures much faster through its hydrogen-like states.", "direct_multiphonon_cross_section_at_300_K_cm²": {"HSE06": "under 1e-24", "DD-r²SCAN": "under 1e-24", "HISS": "under 1e-24", "r²SCAN": "under 1e-24"}, "in_HSE06": {"coupling_eV_per_u½Å": 0.042, "coupling_taken_at": "Ag_C(+1)", "Sommerfeld_factor_at_300_K": 17.0}}, "hole_capture": {"reaction": "Ag_C(0) + h⁺ → Ag_C(+1)", "centre": "neutral", "energy_released_eV": {"HSE06": 1.44, "DD-r²SCAN": 1.54, "HISS": 1.66, "r²SCAN": 1.08}, "barrier_rests_on_an_extended_curve_in": "HSE06, DD-r²SCAN, HISS and r²SCAN", "barrier_on_the_curves_eV": {"HSE06": "over 2.5", "DD-r²SCAN": "over 2.5", "HISS": "over 2.5"}, "Marcus's_barrier_eV": {"HSE06": "over 2.5", "DD-r²SCAN": "over 2.5", "HISS": "over 2.5", "r²SCAN": 1.55}, "emitted_light_eV": {"HSE06": 1.28, "DD-r²SCAN": 1.38, "HISS": 1.48, "r²SCAN": 0.93}, "its_width_at_0_K_eV": {"HSE06": 0.18, "DD-r²SCAN": 0.18, "HISS": 0.19, "r²SCAN": 0.17}, "absorbed_light_that_frees_the_carrier_eV": {"HSE06": 1.59, "DD-r²SCAN": 1.69, "HISS": 1.82, "r²SCAN": 1.21}, "doubts_on_the_cross_section": "In HSE06 the capture releases over three times its relaxation energy, where one vibration gives far too little, and other routes usually take over.", "direct_multiphonon_cross_section_at_300_K_cm²": {"HSE06": "under 1e-24", "DD-r²SCAN": "under 1e-24", "HISS": "under 1e-24", "r²SCAN": "under 1e-24"}, "in_HSE06": {"coupling_eV_per_u½Å": 0.018, "coupling_taken_at": "Ag_C(+1)", "Sommerfeld_factor_at_300_K": 1.0}}, "agreement_between_methods": {"the_level_lies": {"in the gap's lower half": "HSE06, DD-r²SCAN, HISS and r²SCAN"}, "the_lower_barrier_on_the_curves_is": {"neither, within 0.05 eV or both too high": "HSE06, DD-r²SCAN and HISS", "the hole's": "r²SCAN"}, "the_electron's_capture_is": {"inverted": "HSE06, DD-r²SCAN, HISS and r²SCAN"}, "the_hole's_capture_is": {"inverted": "HSE06, DD-r²SCAN, HISS and r²SCAN"}, "range_of_λ_among_the_hybrids_as_percent_of_its_mean": 8}, "atoms_in_HSE06": {"orbital_that_takes_the_carrier": "By Löwdin's projections at x = 0.5 and one k-point, which can make like atoms differ, it has 43% on C4 (mostly p) and 15% on Ag1 (mostly d), and 4% on the half of the atoms that is furthest from the defect.", "bonds_and_near_distances_that_change_most_Å_from_+1_to_0": ["C7–Ag1 2.497 → 2.579", "C6–Ag1 2.497 → 2.579", "C5–Ag1 2.497 → 2.579", "C10–Ag1 2.624 → 2.579", "C8–Ag1 2.624 → 2.579", "C9–Ag1 2.624 → 2.579"], "columns": "atom | place at x = 0, in Å from the defect's middle | move to x = 1, in Å | moments at x = 0 and 1, in μB", "nearest_atoms": ["Ag1 | 0.00 0.00 0.00 | 0.05 -0.05 -0.05 | 0.38 0.63", "C1 | 1.19 1.04 1.04 | -0.04 0.00 0.00 | 0.29 0.31", "C2 | -1.04 1.04 -1.19 | 0.00 0.00 0.04 | 0.29 0.31", "C3 | -1.04 -1.19 1.04 | 0.00 0.04 0.00 | 0.29 0.31", "C4 | 1.10 -1.10 -1.10 | 0.05 -0.05 -0.05 | -0.05 0.31", "C5 | 0.07 1.76 1.76 | -0.01 0.01 0.01 | 0.02 0.03", "C6 | -1.76 1.76 -0.07 | -0.01 0.01 0.01 | 0.02 0.03", "C7 | -1.76 -0.07 1.76 | -0.01 0.01 0.01 | 0.02 0.03", "C8 | 1.85 -1.85 -0.05 | 0.02 -0.02 -0.02 | 0.00 0.03", "C9 | 0.05 -1.85 -1.85 | 0.02 -0.02 -0.02 | 0.00 0.03", "C10 | 1.85 -0.05 -1.85 | 0.02 -0.02 -0.02 | 0.00 0.03"]}, "curves_in_HSE06": {"columns": "x | Q in u½Å | the cell's energy in eV above its own minimum, of Ag_C(+1) | of Ag_C(0). Brackets mark a point that the curve leaves out, as one charge's electrons are changing their state there or before it, and a dash one that wasn't obtained.", "points": ["-3.77 | -3.88 | 2.608 | 3.514", "-2.80 | -2.89 | 1.409 | 2.205", "-1.87 | -1.92 | 0.610 | 1.242", "-0.92 | -0.95 | 0.145 | 0.556", "0.00 | 0.00 | 0.000 | 0.150", "0.25 | 0.26 | 0.010 | 0.084", "0.50 | 0.52 | 0.041 | 0.038", "0.75 | 0.77 | 0.092 | 0.009", "1.00 | 1.03 | 0.162 | 0.000", "1.96 | 2.03 | (0.237) | 0.141", "2.98 | 3.07 | – | 0.607", "3.99 | 4.11 | – | 1.411", "5.01 | 5.17 | – | 2.611"]}, "host_crystal": {"primitive_cell_Å": ["0.0000 1.7799 -1.7799", "-1.7799 -1.7799 0.0000", "0.0000 1.7799 1.7799"], "supercell_matrix": [[-3, 0, 3], [-3, 0, -3], [-3, -6, -3]], "nearest_image_Å": 10.7, "means_over_directions_in_r²SCAN": {"optical_permittivity": 5.78, "static_permittivity": 5.78}, "masses_of_one_band_and_valley_in_HSE06": {"electron": {"density_of_states": 0.48, "harmonic_mean": 0.37}, "hole": {"density_of_states": 0.61, "harmonic_mean": 0.33}}}, "notes_on_the_results": {"notes_with_values_in_HSE06_unless_they_name_another_method": ["In the search for starts Ag_C(+1) had another spin within 0.1 eV, so its spin is undecided."]}, "run_times": ["HSE06 relaxation and search for lower electronic states in our DFT code, 3 runs (216 atoms): 24 to 46 s each on one H100.", "HSE06 in our DFT code: both charges' relaxations, the points of both curves, and the searches for lower electronic states (216 atoms): 190 s on one H100.", "HSE06 relaxation of the perfect supercell, and band edges in the primitive cell, in our DFT code (216 atoms): 9 s on one H200.", "HSE06 electron–phonon couplings with the band edges in our DFT code (216 atoms): 75 s on one H100.", "DD-r²SCAN in our DFT code: both charges' relaxations, the points of both curves, and the searches for lower electronic states (216 atoms): 246 s on one H100.", "DD-r²SCAN relaxation of the perfect supercell, and band edges in the primitive cell, in our DFT code (216 atoms): 13 s on one H100.", "HISS in our DFT code: both charges' relaxations, the points of both curves, and the searches for lower electronic states (216 atoms): 221 s on one H100.", "HISS relaxation of the perfect supercell, and band edges in the primitive cell, in our DFT code (216 atoms): 27 s on one H200.", "r²SCAN in our DFT code: both charges' relaxations, the points of both curves, and the searches for lower electronic states (216 atoms): 1,303 s on 32 vCPUs (AMD EPYC 9755).", "r²SCAN relaxation of the perfect supercell, and band edges in the primitive cell, in our DFT code (216 atoms): 27 s on 32 vCPUs (AMD EPYC 9755)."]}